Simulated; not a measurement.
{"formula": "TaVO4", "space_group": "P2/c", "property": "infrared spectrum", "method": {"name": "r²SCAN+U (U = 1 eV on V), from the harmonic vibrations at Γ and the Born charges, with those charges from Berry phases, and with the electronic permittivity in HSE06", "program": "dft", "known_error": "In our tests of r²SCAN on 200 measured infrared and Raman lines of 41 crystals, half of the frequencies were within 1.6% and nine in ten within 7%, soft ones worst, but no intensity was compared with a measurement; none of those tests was on a magnet."}, "notes": ["In our tests HSE06's electronic permittivity was 5% below the measured one in MnO, and 7 to 25% below PBEsol+U's in four oxides.", "By symmetry, the optical modes are 8Ag + 10Bg, seen in Raman spectra alone; and 7Au + 8Bu, seen in infrared spectra alone.", "Only a few kinds of bond are examined in naming a mode's motion, so it may also stretch others.", "The lines are at their harmonic, transverse frequencies. Stability away from Γ wasn't calculated. Intensities are areas, averaged over directions and for a mole of the formula as it's written. A relative one has the largest as 100, and is null where symmetry forbids the line. Brackets give the direction of the field that is absorbed. Only the main shares of the kinetic energy are given.", "The values leave out spin–orbit coupling.", "The remaining notes are on the crystal's structure and ground state.", "In our tests on oxides, the gap in r²SCAN with a U missed measured ones by 0.5 eV on average, and was about as often too wide as too narrow.", "r²SCAN+U can choose the wrong magnetic order, or give one to a crystal that really has none."], "caution": "Some of these results are doubtful; see the notes after them.", "structure": {"cell": {"a": 4.642, "b": 5.591, "c": 5.062, "beta": 91.29}, "sites": [["Ta", "2e", 0, 0.1758, 0.25], ["V", "2f", 0.5, 0.6532, 0.25], ["O", "4g", 0.224, 0.1158, 0.5813], ["O", "4g", 0.2688, 0.3832, 0.091]], "relaxed_in": "r²SCAN+U (U = 1 eV on V)", "starting_structure": "a calculated one from the Alexandria database"}, "values": {"infrared_active_lines": 15, "strongest_line_cm-1": 327, "its_intensity_km_per_mol": 1419, "total_intensity_km_per_mol": 8299, "highest_polar_longitudinal_frequency_cm-1": 851, "lines": [{"frequency_cm-1": 116, "symmetry": "Bg", "relative_intensity": null, "raman_active": true, "kinetic_energy": "Ta 93%"}, {"frequency_cm-1": 140, "symmetry": "Ag", "relative_intensity": null, "raman_active": true, "kinetic_energy": "Ta 77%, V 18%"}, {"frequency_cm-1": 160, "symmetry": "Bg", "relative_intensity": null, "raman_active": true, "kinetic_energy": "Ta 66%, V 21%"}, {"frequency_cm-1": 198, "symmetry": "Bu (⊥ b)", "relative_intensity": 26, "raman_active": false, "kinetic_energy": "O 42%, Ta 31%, V 27%"}, {"frequency_cm-1": 223, "symmetry": "Bg", "relative_intensity": null, "raman_active": true, "kinetic_energy": "O 70%, V 19%"}, {"frequency_cm-1": 224, "symmetry": "Bu (⊥ b)", "relative_intensity": 5, "raman_active": false, "kinetic_energy": "O 77%"}, {"frequency_cm-1": 250, "symmetry": "Bu (⊥ b)", "relative_intensity": 21, "raman_active": false, "kinetic_energy": "O 79%"}, {"frequency_cm-1": 253, "symmetry": "Bg", "relative_intensity": null, "raman_active": true, "kinetic_energy": "V 76%, O 20%"}, {"frequency_cm-1": 254, "symmetry": "Au (∥ b)", "relative_intensity": 23, "raman_active": false, "kinetic_energy": "O 43%, Ta 34%, V 23%"}, {"frequency_cm-1": 296, "symmetry": "Ag", "relative_intensity": null, "raman_active": true, "kinetic_energy": "V 67%, O 17%, Ta 16%"}, {"frequency_cm-1": 308, "symmetry": "Ag", "relative_intensity": null, "raman_active": true, "kinetic_energy": "O 97%"}, {"frequency_cm-1": 314, "symmetry": "Au (∥ b)", "relative_intensity": 72, "raman_active": false, "kinetic_energy": "V 55%, O 45%", "motion": "stretches V–O"}, {"frequency_cm-1": 316, "symmetry": "Bg", "relative_intensity": null, "raman_active": true, "kinetic_energy": "O 95%"}, {"frequency_cm-1": 327, "symmetry": "Bu (⊥ b)", "relative_intensity": 100, "raman_active": false, "kinetic_energy": "V 59%, O 36%", "motion": "stretches V–O"}, {"frequency_cm-1": 358, "symmetry": "Bg", "relative_intensity": null, "raman_active": true, "kinetic_energy": "V 60%, O 27%", "motion": "stretches V–O"}, {"frequency_cm-1": 363, "symmetry": "Au (∥ b)", "relative_intensity": 2, "raman_active": false, "kinetic_energy": "O 99%"}, {"frequency_cm-1": 375, "symmetry": "Bu (⊥ b)", "relative_intensity": 53, "raman_active": false, "kinetic_energy": "V 50%, O 44%", "motion": "stretches V–O"}, {"frequency_cm-1": 395, "symmetry": "Ag", "relative_intensity": null, "raman_active": true, "kinetic_energy": "O 91%", "motion": "stretches V–O"}, {"frequency_cm-1": 414, "symmetry": "Bg", "relative_intensity": null, "raman_active": true, "kinetic_energy": "O 79%, V 16%", "motion": "stretches V–O"}, {"frequency_cm-1": 435, "symmetry": "Ag", "relative_intensity": null, "raman_active": true, "kinetic_energy": "O 96%"}, {"frequency_cm-1": 436, "symmetry": "Bu (⊥ b)", "relative_intensity": 89, "raman_active": false, "kinetic_energy": "O 93%", "motion": "stretches Ta–O and V–O"}, {"frequency_cm-1": 443, "symmetry": "Au (∥ b)", "relative_intensity": 39, "raman_active": false, "kinetic_energy": "O 98%", "motion": "stretches V–O and Ta–O"}, {"frequency_cm-1": 479, "symmetry": "Bg", "relative_intensity": null, "raman_active": true, "kinetic_energy": "O 97%", "motion": "stretches Ta–O"}, {"frequency_cm-1": 489, "symmetry": "Bu (⊥ b)", "relative_intensity": 5, "raman_active": false, "kinetic_energy": "O 91%", "motion": "stretches Ta–O and V–O"}, {"frequency_cm-1": 508, "symmetry": "Ag", "relative_intensity": null, "raman_active": true, "kinetic_energy": "O 97%", "motion": "stretches Ta–O"}, {"frequency_cm-1": 527, "symmetry": "Au (∥ b)", "relative_intensity": 26, "raman_active": false, "kinetic_energy": "O 96%", "motion": "stretches Ta–O and V–O"}, {"frequency_cm-1": 595, "symmetry": "Bu (⊥ b)", "relative_intensity": 99, "raman_active": false, "kinetic_energy": "O 94%", "motion": "stretches Ta–O and V–O"}, {"frequency_cm-1": 602, "symmetry": "Bg", "relative_intensity": null, "raman_active": true, "kinetic_energy": "O 99%", "motion": "stretches V–O and Ta–O"}, {"frequency_cm-1": 616, "symmetry": "Ag", "relative_intensity": null, "raman_active": true, "kinetic_energy": "O 98%", "motion": "stretches Ta–O"}, {"frequency_cm-1": 630, "symmetry": "Au (∥ b)", "relative_intensity": 10, "raman_active": false, "kinetic_energy": "O 99%", "motion": "stretches Ta–O and V–O"}, {"frequency_cm-1": 648, "symmetry": "Bg", "relative_intensity": null, "raman_active": true, "kinetic_energy": "O 95%", "motion": "stretches Ta–O"}, {"frequency_cm-1": 777, "symmetry": "Au (∥ b)", "relative_intensity": 15, "raman_active": false, "kinetic_energy": "O 99%", "motion": "stretches Ta–O"}, {"frequency_cm-1": 828, "symmetry": "Ag", "relative_intensity": null, "raman_active": true, "kinetic_energy": "O 99%", "motion": "stretches Ta–O and V–O"}]}, "ground_state": {"method": "r²SCAN+U", "program": "dft", "energy_above_hull_meV_per_atom": 0, "magnetic_order": "antiferromagnetic"}, "notes_on_the_results": {"notes": ["The second strongest line, at 595 cm⁻¹, is 99% as strong as the strongest, so a small error could make them change places.", "The Born charges, as means over directions and each element's atoms, are 6.69 for Ta, 4.08 for V and −2.69 for O. A line's dipole needn't follow from the mean Born charges, since their principal values run from 3.27 to 4.82 for V and from −4.58 to −1.13 for O."]}, "run_times": {"this_property": ["r²SCAN+U finite-difference Γ-point phonons with their ground state (24 atoms, 75 k-points, spin-polarised): 19 min on 16 vCPUs (Intel Xeon).", "r²SCAN+U single point with Berry-phase polarisation, 19 runs (24 atoms, 144 k-points, spin-polarised): 21 s to 4.4 min each on 16 vCPUs, summing to 31 min.", "HSE06 single point (24 atoms, 18 k-points, spin-polarised): 3.0 min on 16 vCPUs (Intel Xeon).", "HSE06 DFPT permittivity and Born charges with their ground state (24 atoms, 18 k-points, further k-points of its own for the field's response, spin-polarised): 9.7 min on 32 vCPUs (Intel Xeon).", "Together these used 19 vCPU-hours."]}}